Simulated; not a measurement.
{"formula": "ZrNb(PO4)3", "space_group": "R3c", "property": "phonon spectrum", "method": {"name": "harmonic phonons by finite displacements in r²SCAN", "program": "The DFT code for the forces and phonopy 4.13 for the interpolation, with our own scripts for the force constants and sums", "known_error": "In our tests of r²SCAN on insulators without moments, the highest optical frequency at Γ, without any longitudinal shift, was typically 1.3% from the measured one (91 crystals) and the entropy at 298 K 1.2% (62), with nine in ten within about 6 and 4%, but one soft polar mode was 30% too low."}, "notes": ["The force constants are from frozen waves at 4 distinct wavevectors, on a superlattice that is at least 17 Å across.", "The LO–TO splitting is from Born charges and ε∞ found by perturbation theory with r²SCAN.", "The sums over the modes are given whether or not the crystal survives to each temperature, and leave out anharmonicity and thermal expansion.", "An instability between the calculated wavevectors could be missed, as could a weak one to a uniform strain.", "The Debye temperature is that of a Debye spectrum with the same mean frequency, and can lie far from the usual one, which rests on the sound waves.", "The dispersion's lines are in the reciprocal axes of the conventional cell, and run from Γ up to the wave that doubles the primitive cell. A point with * is interpolated, which is least sure for the lowest branches, and can make a real mode imaginary. At ζ = 0 the longitudinal modes have their shift for that direction. Only the lowest and the highest modes are listed, and … stands for the rest.", "Wavevectors q are in the reciprocal axes of the conventional cell.", "The remaining notes are on the crystal's structure and ground state.", "In a wide-gap oxide of Ti, V, Nb, Ta, Mo or W, the gap in r²SCAN is typically 0 to 15% below the measured edge of absorption, by our tests."], "values": {"has_imaginary_modes": false, "highest_frequency_cm-1": 1287, "optical_frequencies_at_gamma_cm-1": [46, 46, 57, 108, 108, 113, 126, 126, 137, 137, 140, 140, 155, 155, 164, 166, 168, 168, 173, 195, 195, 197, 210, 210, 243, 243, 247, 252, 252, 254, 271, 277, 277, 289, 289, 304, 306, 306, 311, 312, 313, 313, 346, 346, 367, 373, 373, 406, 406, 411, 414, 414, 431, 432, 432, 436, 443, 549, 549, 558, 561, 561, 566, 576, 576, 586, 597, 597, 601, 625, 628, 628, 650, 650, 654, 906, 906, 919, 923, 923, 976, 976, 991, 1003, 1003, 1080, 1080, 1086, 1086, 1091, 1099, 1105, 1109, 1109, 1120, 1120, 1191, 1228, 1287], "frequencies_at_zone_boundary_cm-1": {"q = (1/2, 0, 1/2)": [33, 33, 63, 63, 79, 79, 97, 97, 111, 111, 114, 114, 139, 139, 154, 154, 163, 163, 176, 176, 192, 192, 200, 200, 214, 214, 222, 222, 228, 228, 244, 244, 247, 247, 263, 263, 291, 291, 304, 304, 315, 315, 322, 322, 350, 350, 364, 364, 392, 392, 406, 406, 414, 414, 424, 424, 429, 429, 440, 440, 553, 553, 564, 564, 573, 573, 580, 580, 588, 588, 595, 595, 633, 633, 636, 636, 650, 650, 912, 912, 919, 919, 965, 965, 991, 991, 1012, 1012, 1082, 1082, 1086, 1086, 1098, 1098, 1113, 1113, 1116, 1116, 1197, 1197, 1268, 1268], "q = (0, 0, 3/2)": [58, 58, 81, 81, 81, 81, 102, 102, 102, 102, 119, 119, 141, 141, 141, 141, 153, 153, 191, 191, 193, 193, 193, 193, 203, 203, 225, 225, 225, 225, 249, 249, 249, 249, 267, 267, 302, 302, 302, 302, 307, 307, 325, 325, 325, 325, 394, 394, 394, 394, 394, 394, 420, 420, 420, 420, 432, 432, 441, 441, 563, 563, 563, 563, 563, 563, 584, 584, 584, 584, 594, 594, 640, 640, 640, 640, 645, 645, 912, 912, 912, 912, 990, 990, 991, 991, 991, 991, 1083, 1083, 1083, 1083, 1101, 1101, 1115, 1115, 1115, 1115, 1190, 1190, 1274, 1274], "q = (0, 1/2, 1)": [63, 64, 66, 70, 76, 81, 90, 99, 99, 105, 106, 108, 114, 119, 125, 137, 147, 155, 161, 161, 183, 199, 200, 209, 216, 220, 232, 239, 240, 247, 253, 255, 257, 268, 270, 272, 285, 295, 300, 308, 315, 316, 317, 325, 328, 342, 359, 368, 389, 391, 394, 397, 412, 414, 419, 425, 427, 433, 439, 441, 550, 559, 563, 566, 569, 570, 574, 580, 582, 594, 595, 599, 629, 630, 637, 647, 649, 650, 906, 910, 914, 923, 967, 982, 985, 989, 1006, 1011, 1082, 1085, 1086, 1090, 1093, 1097, 1113, 1114, 1119, 1120, 1190, 1194, 1263, 1275]}, "dispersion_cm-1": {"(ζ, 0, 0)": {"ζ = 0": [0, 0, 0, 46, 46, 57, 108, 108, 113, 126, 126, 137, 137, 140, 140, 155, 155, 164, "…", 1120, 1191, 1224, 1228, 1287], "ζ = 3/4*": [45, 51, 64, 65, 78, 79, 92, 94, 111, 117, 117, 125, 125, 138, 140, "…", 1118, 1189, 1194, 1267, 1276], "ζ = 3/2": [63, 64, 66, 70, 76, 81, 90, 99, 99, 105, 106, 108, 114, 119, 125, "…", 1120, 1189, 1194, 1263, 1275]}, "(ζ, ζ, 0)": {"ζ = 0": [0, 0, 0, 46, 46, 57, 108, 108, 113, 126, 126, 137, 137, 140, 140, 155, 155, 164, "…", 1120, 1191, 1224, 1228, 1287], "ζ = 1/3*": [40, 46, 65, 69, 70, 76, 85, 91, 99, 111, 114, 118, 127, 136, 143, "…", 1118, 1193, 1197, 1267, 1269], "ζ = 1/2": [63, 64, 66, 70, 76, 81, 90, 99, 99, 105, 106, 108, 114, 119, 125, "…", 1120, 1189, 1194, 1263, 1275]}, "(0, 0, ζ)": {"ζ = 0": [0, 0, 0, 46, 46, 57, 108, 108, 113, 126, 126, 137, 137, 140, 141, 155, 155, 164, 166, 168, 168, 174, 195, 195, "…", 1120, 1120, 1176, 1191, 1266, 1287], "ζ = 3/4*": [36, 45, 45, 62, 67, 67, 100, 100, 118, 126, 126, 129, 133, 133, 137, 153, 153, 166, 175, 180, 180, 182, "…", 1119, 1119, 1180, 1193, 1268, 1283], "ζ = 3/2": [58, 58, 81, 81, 81, 81, 102, 102, 102, 102, 119, 119, 141, 141, 141, 141, 153, 153, 191, 191, 193, 193, 193, 193, 203, 203, 225, 225, 225, 225, 249, 249, 249, 249, 267, 267, 302, 302, 302, 302, 307, 307, 325, 325, 325, 325, "…", 1083, 1083, 1083, 1083, 1101, 1101, 1115, 1115, 1115, 1115, 1190, 1190, 1274, 1274]}}, "density_of_states": {"bin_width_cm-1": 100, "percent_of_modes": [8, 15, 15, 12, 10, 12, 6, 0, 0, 8, 8, 6, 2]}, "mean_frequency_cm-1": 500, "mean_frequency_by_element_cm-1": {"Zr": 239, "Nb": 268, "P": 652, "O": 503}, "debye_temperature_of_the_mean_frequency_K": 960, "widest_gap_cm-1": 251, "branch_groups": [{"branches": 46, "range_cm-1": [0, 351], "kinetic_energy_percent": {"O": 69, "Zr": 11, "Nb": 11}}, {"branches": 14, "range_cm-1": [359, 448], "kinetic_energy_percent": {"O": 91}}, {"branches": 12, "range_cm-1": [549, 601], "kinetic_energy_percent": {"O": 54, "P": 41}}, {"branches": 6, "range_cm-1": [625, 654], "kinetic_energy_percent": {"O": 63, "P": 32}}, {"branches": 4, "range_cm-1": [905, 923], "kinetic_energy_percent": {"O": 66, "P": 34}}, {"branches": 6, "range_cm-1": [949, 1027], "kinetic_energy_percent": {"O": 70, "P": 30}}, {"branches": 10, "range_cm-1": [1080, 1120], "kinetic_energy_percent": {"O": 79, "P": 20}}, {"branches": 4, "range_cm-1": [1176, 1287], "kinetic_energy_percent": {"O": 68, "P": 32}}], "zero_point_energy_meV_per_atom": 93.1, "vibrational_free_energy_meV_per_atom": {"50 K": 93, "100 K": 91, "200 K": 83, "298 K": 69, "600 K": -5, "1000 K": -154}, "vibrational_entropy_J_per_K_mol_atoms": {"50 K": 1.3, "100 K": 4.4, "200 K": 10.9, "298 K": 16.6, "600 K": 29.9, "1000 K": 41.4}, "isochoric_heat_capacity_J_per_K_mol_atoms": {"50 K": 2.6, "100 K": 6.6, "200 K": 12.4, "298 K": 16.1, "600 K": 21.4, "1000 K": 23.5}, "isochoric_specific_heat_at_298_K_J_per_g_K": 0.583, "mean_on_site_force_constant_N_per_m": {"Zr": 424, "Nb": 548, "P": 1003, "O": 358}, "rms_displacement_along_one_axis_at_298_K_Å": {"Zr": 0.07, "Nb": 0.065, "P": 0.076, "O": 0.122}, "rms_displacement_along_one_axis_at_0_K_Å": {"Zr": 0.034, "Nb": 0.032, "P": 0.04, "O": 0.064}, "rms_displacement_by_axis_at_298_K_Å": {"Zr": {"c": 0.073, "perpendicular to c": 0.068}, "Nb": {"c": 0.069, "perpendicular to c": 0.063}, "P": {"c": 0.081, "perpendicular to c": 0.073}, "O": {"c": 0.124, "perpendicular to c": 0.121}}}, "structure": {"cell": {"a": 8.811, "c": 22.519}, "sites": [["Zr", "6a", 0, 0, -0.0022], ["Nb", "6a", 0, 0, 0.2159], ["P", "18b", 0.0584, 0.3805, 0.2749], ["O", "18b", 0.0201, 0.1954, 0.5537], ["O", "18b", 0.0463, 0.2002, 0.2653], ["O", "18b", 0.1418, 0.458, 0.6182], ["O", "18b", 0.1755, 0.4663, 0.3299]], "relaxed_in": "r²SCAN", "starting_structure": "a calculated one from the Materials Project"}, "ground_state": {"method": "r²SCAN", "program": "dft", "energy_above_hull_meV_per_atom": 0, "magnetic_order": "none"}, "notes_on_the_results": {"notes": ["The optical frequencies at Γ are without the shift of the longitudinal modes, which takes none above the highest.", "The zone's boundary is listed only where a wave doubles the cell. The softest mode there has 72% of its kinetic energy on O and 17% on P. O moves furthest."]}, "run_times": {"this_property": ["r²SCAN single point (34 atoms, 32 k-points): 32 s on 4 vCPUs (AMD EPYC).", "r²SCAN single point, 153 runs: from 16 s (34 atoms, 32 k-points) to 52 s (68 atoms, 16 k-points) on 16 vCPUs, summing to 67 min.", "r²SCAN DFPT permittivity and Born charges with their ground state (34 atoms, 25 k-points, further k-points of its own for the field's response): 35 s on 16 vCPUs (AMD EPYC).", "phonopy, phonon spectrum and thermal properties from given force constants (34 atoms): 8 s on 4 vCPUs (AMD EPYC).", "phonopy, phonon density of states from given force constants (34 atoms): 4 s on 4 vCPUs (AMD EPYC).", "phonopy, phonon dispersion from given force constants (34 atoms): 2 s on 4 vCPUs (AMD EPYC).", "Together these used 18 vCPU-hours."]}}